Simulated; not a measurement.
{"formula": "Ba2TmCu3O6", "space_group": "P4/mmm", "property": "surface energy and band edges", "of": {"face": "(1 0 1)", "termination": "CuO, with Ba at 0.26 Å beneath it as cut"}, "method": {"name": "r²SCAN on a slab", "program": "our DFT code", "known_error": "Magnets with a gap are untested, and on ten faces of other crystals ionisation energies were on average 0.8 eV too low in r²SCAN and 0.4 eV off in HSE06, and up to 1.7 and 1.1 too low."}, "notes": ["The slab was started in the crystal's magnetic order, and no other was tried at the face.", "The band edges given are the crystal's own.", "The surface stress is rough: in our test on one face of a metal, it went from 0.8 to 1.9 N/m with the mesh and the thickness.", "The moments are sizes, for each element's outermost atoms, however deep those lie. Each is within a sphere whose radius is about 0.4 of its atom's shortest bond, so a change in that bond at the face changes the value by that alone.", "The cut breaks 12.6 Ba–O (2.76 to 2.94 Å), 4.2 Cu–O (1.92 Å) and 4.2 Tm–O (2.37 Å) bonds per nm², for the two new faces together.", "The slab's atoms weren't shaken in DFT, so any distortion that orders the orbitals at the face may have been missed. In our tests with a U on six faces whose ions have a choice of orbitals, shaking lowered two surface energies, by 12 and 23%.", "The band edges leave out the 4f levels of Tm, which may really lie in the gap and set the ionisation energy or the affinity.", "The slab is bare and stoichiometric. A learned potential (PET-OMat) chose its cut and starting positions, from which r²SCAN relaxed it, with its middle held. A reconstruction may have been missed.", "The remaining notes are on the crystal's structure and ground state.", "Tm is calculated as trivalent, with its 4f electrons held in the core, so their moment and levels are left out. Its PAW file is pslibrary's, regenerated with an added f projector that was set by agreement with VASP.", "Tm's empty 4f level may really lie below the conduction band, and narrow the gap.", "r²SCAN can choose the wrong magnetic order, or give one to a crystal that really has none."], "caution": "Some of these results are doubtful; see the notes after them.", "structure": {"cell": {"a": 3.826, "c": 11.885}, "sites": [["Ba", "2g", 0, 0, 0.3048], ["Tm", "1a", 0, 0, 0], ["Cu", "1d", 0.5, 0.5, 0.5], ["Cu", "2h", 0.5, 0.5, 0.1313], ["O", "2h", 0.5, 0.5, 0.3487], ["O", "4i", 0, 0.5, 0.1171]], "relaxed_in": "r²SCAN", "starting_structure": "a calculated one from the Open Quantum Materials Database", "slab": {"atoms": 120, "thickness_A": 18.2, "surface_cell": {"a": 7.65, "b": 13.06, "gamma": 73.0}}}, "values": {"surface_energy_J_per_m2": 1.11, "ionisation_energy_eV": 3.7, "electron_affinity_eV": 3.49, "work_function_eV": 3.52, "gap_at_face_eV": 0.0, "tensile_surface_stress_averaged_over_directions_N_per_m": 0.8, "outer_atoms_move_out_from_slab_middle_A": {"Cu": 0.15, "O": 0.14}, "moment_within_spheres_of_topmost_atoms_μB": {"Cu": 0.36}, "their_moment_within_spheres_in_the_crystal_μB": {"Cu": 0.5}}, "ground_state": {"method": "r²SCAN", "program": "our DFT code", "energy_above_hull_meV_per_atom": 0, "magnetic_order_without_4f_moments": "antiferromagnetic"}, "notes_on_the_results": {"notes": ["The slab has no gap. That may be because its faces have states of their own, but also because its d or f electrons have filled other orbitals than in the crystal, so all its values are doubtful.", "A calculation of the band edges in HSE06 failed.", "The remaining notes are on the crystal's structure and ground state.", "Without a U, the gap in r²SCAN of a compound with moments on an open d shell can be several times too narrow."]}, "run_times": {"this_property": ["The learned potential PET-OMat, first guess at the structure, which DFT may not use (24 atoms): 11 s on 4 vCPUs (AMD EPYC).", "The learned potential PET-OMat, screening and relaxations of candidate slabs, 5 runs: from 83 s (at most 96 atoms, 1 face) to 7.9 min (at most 193 atoms, 4 faces) on 16 vCPUs (AMD EPYC), summing to 19 min.", "Our DFT code, r²SCAN relaxation in a fixed cell, 11 runs (spin-polarised, cell with vacuum): from 3.2 min (72 atoms, 15 k-points, 5 steps) to 22 min (120 atoms, 15 k-points, 9 steps) on 16 vCPUs, summing to 2.3 h.", "Our DFT code, r²SCAN relaxation in a fixed cell (144 atoms, 15 k-points, spin-polarised, cell with vacuum, 5 steps): 8.4 min on 32 vCPUs (Intel Xeon).", "Our DFT code, r²SCAN single point, 20 runs (spin-polarised): from 23 s (24 atoms, 108 k-points) to 48 min (144 atoms, 32 k-points, cell with vacuum) on 16 vCPUs, summing to 3.6 h.", "Our DFT code, r²SCAN single point, 2 runs (144 atoms, 32 k-points, spin-polarised, cell with vacuum): 10 to 16 min each on 32 vCPUs.", "Our DFT code, r²SCAN single point with band energies (144 atoms, 32 k-points, bands at 15 k-points, spin-polarised, cell with vacuum): 34 min on 16 vCPUs (Intel Xeon).", "Our DFT code, r²SCAN single point with band energies, 2 runs (24 atoms, bands at 1 k-point, spin-polarised): 16 s (18 k-points) and 31 s (64 k-points) on 4 vCPUs (AMD EPYC).", "Our DFT code, HSE06 single point (24 atoms, 18 k-points, spin-polarised): 2.6 min on 16 vCPUs (Intel Xeon).", "Our DFT code, HSE06 single point, with its SCF unconverged, 4 runs (spin-polarised, cell with vacuum): from 28 min (72 atoms, 9 k-points) to 68 min (96 atoms, 9 k-points) on 32 vCPUs (Intel Xeon), summing to 3.0 h.", "Our DFT code, HSE06 single point, out of memory, 3 runs (96 atoms, spin-polarised, cell with vacuum): from 61 s to 77 s (both of those: 6 k-points) on 16 vCPUs (Intel Xeon), summing to 3.5 min.", "Our DFT code, HSE06 single point, unfinished (72 atoms, 9 k-points, spin-polarised, cell with vacuum): 5.0 h on 32 vCPUs (Intel Xeon).", "Together these used 384 vCPU-hours.", "These runs were for 5 cuts of its faces together."]}}